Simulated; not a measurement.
{"formula": "CaHCl", "space_group": "P4/nmm", "property": "spin–orbit splittings at the band edges", "method": {"name": "r²SCAN with spin–orbit coupling", "program": "dft", "known_error": "In our tests on 11 semiconductors with no atom heavier than tellurium, r²SCAN's split-off energies were typically 5% under the measured ones (in Carrier and Wei, arXiv:cond-mat/0403409), while its gaps are usually too narrow, and its spin splittings have had only one test against measurement (Sakano et al., arXiv:1205.3005)."}, "notes": ["The bands, and so the gap, were made self-consistent with spin–orbit coupling, with no atom moved.", "The crystal has an inversion, which with time reversal keeps every level twofold, so no band's spins are split.", "The remaining notes are on the crystal's structure and ground state.", "The gap in r²SCAN is typically 20 to 30% too narrow, by our tests."], "values": {"r²SCAN_gap_without_the_coupling_eV": 4.25, "r²SCAN_gap_with_the_coupling_eV": 4.25, "valence_top_at": "Z", "conduction_bottom_at": "Z", "valence_spin_splitting_meV": 0, "valence_spin_splitting_coefficient_α_eV_Å": 0, "conduction_spin_splitting_meV": 0, "conduction_spin_splitting_coefficient_α_eV_Å": 0}, "structure": {"origin_choice": 2, "cell": {"a": 3.806, "c": 6.914}, "sites": [["Ca", "2c", 0.25, 0.25, 0.1914], ["H", "2a", 0.75, 0.25, 0], ["Cl", "2c", 0.25, 0.25, 0.6532]], "relaxed_in": "r²SCAN", "starting_structure": "a calculated one from the Materials Project"}, "ground_state": {"method": "r²SCAN", "program": "dft", "energy_above_hull_meV_per_atom": 0, "magnetic_order": "none"}, "notes_on_the_results": {"notes": ["Without the coupling, neither edge is a threefold level that lies clear of the other bands, so no split-off energy is given."]}, "run_times": {"this_property": ["r²SCAN+SOC single point with band energies (6 atoms, 100 k-points, with a search for the band edges over many further k-points): 4 s on 16 vCPUs (AMD EPYC)."]}}